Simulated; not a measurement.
{"property": "binding energies and charge levels of a defect pair", "host": "β-Ga₂O₃", "formula": "Ga2O3", "space_group": "C2/m", "defect": "In on a site of Ga next to a vacancy of Ga", "symbol": "In_Ga–v_Ga", "method": "The defects' values and the gaps are calculated by DFT, and not measured. The main ones are the hybrid HSE06's, with PBE0's and r²SCAN's beside them where those were obtained. The program is the DFT code, a plane-wave PAW code, at 420 eV, with one mean-value k-point in each supercell. In every functional the cell is held at r²SCAN's lattice, and the host's sites and the distances between them are r²SCAN's. At each charge r²SCAN relaxed many starts in the small cell (sites, bonds made or broken, spins and random moves), and the best of those in the main cell. HSE06 then relaxed the best few at the charges that might be stable, with further starts where a carrier might settle on one atom. PBE0, whose gap is wider, relaxed HSE06's lowest states again. Charged cells have Kumagai and Oba's correction (Phys. Rev. B 89, 195205), by our own code, with the static permittivity. Band edges are the perfect crystal's in the same functional, a hybrid's from a coarse mesh plus r²SCAN's change to a fine one, and they aren't shifted to the measured gap. As a check of the size, r²SCAN's lowest structures were relaxed again in the large cell. There is no spin–orbit coupling, dispersion term or vibrational energy. Each run's spin is collinear and fixed. Open shells with no net spin were tried only on dangling bonds in a covalent crystal, or where some moments had turned over by themselves. Holes on separate anions were mostly tried only with parallel spins, so their net spin is undecided.", "known_error": "Against 60 measured levels of pairs, most of them in Si and none a deep one in an oxide, this method's HSE06 missed by 0.09 eV on average and by at most 0.42, so close levels or spins may be in the wrong order, and 14 of the 60 came out metastable or at or beyond a band's edge. Against 18 measured binding energies HSE06 missed by 0.21 eV on average and by at most 0.74, nearly always binding too strongly. Other functionals' values weren't checked against measurements. Levels in wide-gap oxides and nitrides are probably less sure, since they move with the share of exact exchange. The large cell moved about 95% of r²SCAN's levels and bindings by 0.09 eV or less, though it tends to move a layered host's further. Searching 61 defects again, with three times the random moves, found a lower state in HSE06 for 5 of them, by 0.2 to 0.5 eV, and at 7 of 183 stable charges.", "definitions": "The two parts are nearest neighbours of their kinds of site, and an interstitial lies beside its partner or on an atom beside it. A binding energy is the separate parts' energy less the pair's, so it's positive where they attract. At a fixed charge the parts share it in the cheapest way that their counted states allow, which may leave a hole (h⁺) or an electron (e⁻) to the crystal. At a given Fermi level each has its own stable charge, and electrons come and go at that level. A neutral defect is the lowest of its neutral state and its charged ones with their carriers given to the crystal, at the band's edge or self-trapped. Each charge has the lowest sites, shape and spin that were found for it, so a level may join states on unlike sites. Levels are thermodynamic. Stable charges, structures and unlabelled values are HSE06's. A level at or just beyond an edge is of a localised state, and may lie inside the real gap, above all where HSE06's is too narrow. Another functional's values are for the same charges, from its own valence band, and may lie outside its own gap. They're left out where no such state was obtained in it, or its lowest isn't counted. A state isn't counted if a carrier has over 30% of its weight spread on the far half of the atoms, so shallow, hydrogen-like levels are missing, and such a donor or acceptor shows as charged across the gap. Nor is one in which the host breaks down at an extreme charge, by joining its anions with more holes than the parts bring or by further atoms leaving their sites, though most that have a milder charge's shape do count, as do most pairs with v_O at +2. Such states weren't searched in full. A state's energy is its cell's less the perfect cell's, with its electrons exchanged at the valence band's top and no reservoir for its atoms. Its nearest atoms are in Å from its middle. An atom's moment is the spin in its share of the cell, which can be a neighbour's dangling bond's. A small v is a vacancy.", "notes_with_values_in_HSE06_unless_they_name_another_method": ["Some of these results are doubtful; see the notes after them."], "band_gap_eV": {"HSE06": 4.18, "PBE0": 4.9, "r2SCAN": 3.03}, "binding_energies": {"at_fixed_charge": [{"reaction": "In_Ga(0) + v_Ga(+1) → In_Ga–v_Ga(+1)", "doubt": "Undecided, since in HSE06 it would move by +0.6 eV with the rearranged states that aren't counted.", "binding_eV": {"HSE06": -0.93, "PBE0": -0.91, "r2SCAN": -0.51, "r2SCAN_in_the_large_cell": -0.48}}, {"reaction": "In_Ga(0) + v_Ga(0) → In_Ga–v_Ga(0)", "binding_eV": {"HSE06": 0.0, "PBE0": 0.0, "r2SCAN": 0.22, "r2SCAN_in_the_large_cell": 0.22}}, {"reaction": "In_Ga(0) + v_Ga(-1) → In_Ga–v_Ga(-1)", "binding_eV": {"HSE06": 0.2, "PBE0": 0.2, "r2SCAN": 0.21, "r2SCAN_in_the_large_cell": 0.2}}, {"reaction": "In_Ga(0) + v_Ga(-2) → In_Ga–v_Ga(-2)", "binding_eV": {"HSE06": 0.16, "PBE0": 0.16, "r2SCAN": 0.22, "r2SCAN_in_the_large_cell": 0.16}}, {"reaction": "In_Ga(0) + v_Ga(-3) → In_Ga–v_Ga(-3)", "binding_eV": {"HSE06": 0.0, "PBE0": 0.0, "r2SCAN": 0.01, "r2SCAN_in_the_large_cell": 0.05}}], "by_fermi_level_in_HSE06": [{"fermi_level": "the host's own trapped hole's", "reaction": "In_Ga(0) + v_Ga(+2) + e⁻ → In_Ga–v_Ga(+1)", "doubt": "Undecided, since in HSE06 it would move by +1.0 eV with the rearranged states that aren't counted.", "binding_eV": {"HSE06": -1.05}}, {"fermi_level": "mid-gap", "reaction": "In_Ga(0) + v_Ga(-2) → In_Ga–v_Ga(-1) + e⁻", "binding_eV": {"HSE06": 0.18}}, {"fermi_level": "the conduction band's bottom", "reaction": "In_Ga(0) + v_Ga(-3) → In_Ga–v_Ga(-3)", "binding_eV": {"HSE06": 0.0}}], "between_neutral_defects_in_HSE06": {"binding_eV": {"HSE06": 0.0}, "with_their_carriers_in_the_crystal": []}}, "stable_charges_in_HSE06": [1, 0, -1, -2, -3], "charge_transition_levels": [{"transition": "(+1/0)", "above_valence_band_eV": {"HSE06": 0.76, "PBE0": 1.17, "r2SCAN": -0.06, "r2SCAN_in_the_large_cell": -0.06}, "below_conduction_band_in_HSE06_eV": 3.42}, {"transition": "(0/-1)", "above_valence_band_eV": {"HSE06": 1.18, "PBE0": 1.56, "r2SCAN": 0.45, "r2SCAN_in_the_large_cell": 0.47}, "below_conduction_band_in_HSE06_eV": 3.0}, {"transition": "(-1/-2)", "above_valence_band_eV": {"HSE06": 2.1, "PBE0": 2.51, "r2SCAN": 1.28, "r2SCAN_in_the_large_cell": 1.32}, "below_conduction_band_in_HSE06_eV": 2.08}, {"transition": "(-2/-3)", "above_valence_band_eV": {"HSE06": 2.29, "PBE0": 2.68, "r2SCAN": 1.47, "r2SCAN_in_the_large_cell": 1.41}, "below_conduction_band_in_HSE06_eV": 1.89}], "parts_alone": {"In_Ga": {"stable_charges_in_HSE06": [0], "charge_transition_levels": []}, "v_Ga": {"stable_charges_in_HSE06": [2, 1, -1, -2, -3], "charge_transition_levels": [{"transition": "(+2/+1)", "above_valence_band_eV": {"HSE06": 0.36, "PBE0": 0.74}, "below_conduction_band_in_HSE06_eV": 3.83}, {"transition": "(+1/-1)", "above_valence_band_eV": {"HSE06": 1.54, "PBE0": 1.92, "r2SCAN": 0.55, "r2SCAN_in_the_large_cell": 0.54}, "below_conduction_band_in_HSE06_eV": 2.64}, {"transition": "(-1/-2)", "above_valence_band_eV": {"HSE06": 2.06, "PBE0": 2.47, "r2SCAN": 1.3, "r2SCAN_in_the_large_cell": 1.28}, "below_conduction_band_in_HSE06_eV": 2.12}, {"transition": "(-2/-3)", "above_valence_band_eV": {"HSE06": 2.13, "PBE0": 2.52, "r2SCAN": 1.25, "r2SCAN_in_the_large_cell": 1.3}, "below_conduction_band_in_HSE06_eV": 2.05}], "levels_of_metastable_charges_between": [{"transition": "(+1/0)", "above_valence_band_eV": {"HSE06": 1.69, "PBE0": 2.08, "r2SCAN": 0.66, "r2SCAN_in_the_large_cell": 0.64}, "below_conduction_band_in_HSE06_eV": 2.49}, {"transition": "(0/-1)", "above_valence_band_eV": {"HSE06": 1.39, "PBE0": 1.76, "r2SCAN": 0.44, "r2SCAN_in_the_large_cell": 0.44}, "below_conduction_band_in_HSE06_eV": 2.8}]}}, "states": [{"method": "HSE06", "charge": 1, "stable_for_fermi_levels_eV": [0.0, 0.76], "net_spin_μB": 0, "structure": "One In lies on a 6-fold site of Ga, with 6 O at 2.08 to 2.19 Å. A 4-fold site of Ga is empty, 3.30 Å from the In. Its largest moments, in μB, are 0.93 on O, -0.90 on O, 0.89 on O and -0.86 on O. With opposed moments it may be a broken-symmetry stand-in, in which case the true spin state and the gaps to other spins may differ.", "energy_eV": {"HSE06": 1975.06}, "of_which_Kumagai_Oba_correction_eV": 0.048, "nearest_atoms": ["In -1.44 -0.75 -0.30", "O 0.70 -0.69 -0.06", "O 0.42 2.27 -0.07", "O 1.96 0.75 2.13", "O 2.89 0.73 -1.11", "O -1.86 0.91 0.89", "O -1.82 -2.41 0.90", "O -3.46 -0.77 -1.06", "O -1.35 0.85 -1.77", "O -1.32 -2.38 -1.76"], "next_state_found": {"method": "HSE06", "higher_by_eV": {"HSE06": 0.0}, "net_spin_μB": 4, "structure": "One In lies on a 6-fold site of Ga, with 6 O at 2.08 to 2.20 Å. A 4-fold site of Ga is empty, 3.30 Å from the In. Its largest moments, in μB, are 0.94 on O, 0.90 on O, 0.90 on O and 0.86 on O."}}, {"method": "HSE06", "charge": 0, "stable_for_fermi_levels_eV": [0.76, 1.18], "net_spin_μB": 3, "structure": "One Ga lies between the sites, with 6 O at 1.90 to 2.04 Å. One In lies on a 6-fold site of Ga, with 6 O at 2.07 to 2.23 Å. A 4-fold site of Ga is empty, 1.88 Å from the Ga and 3.15 Å from the In. A 4-fold site of Ga is empty, 1.74 Å from the Ga and 5.28 Å from the In. The two empty sites are 3.61 Å apart. Those two atoms are 4.01 Å apart. Its largest moments, in μB, are 0.94 on O, 0.93 on O, 0.53 on O and 0.47 on O.", "energy_eV": {"HSE06": 1975.824}, "of_which_Kumagai_Oba_correction_eV": 0, "nearest_atoms": ["Ga 0.98 -0.11 0.32", "In -2.86 0.03 -0.84", "O 0.61 -1.42 1.64", "O 1.30 -1.40 -1.05", "O 0.67 1.55 1.39", "O 1.23 1.54 -0.84", "O 2.14 0.02 3.75", "O -0.29 0.04 -3.23", "O -0.97 0.03 0.13", "O 2.96 0.04 0.47", "O -2.58 -1.65 -2.03", "O -2.59 1.72 -2.03", "O -4.96 0.04 -1.15", "O -3.14 -1.57 0.67", "O -3.16 1.65 0.66"], "next_state_found": {"method": "HSE06", "higher_by_eV": {"HSE06": 0.0}, "net_spin_μB": 1, "structure": "One Ga lies between the sites, with 6 O at 1.90 to 2.03 Å. One In lies on a 6-fold site of Ga, with 6 O at 2.07 to 2.23 Å. A 4-fold site of Ga is empty, 1.87 Å from the Ga and 3.16 Å from the In. A 4-fold site of Ga is empty, 1.75 Å from the Ga and 5.29 Å from the In. The two empty sites are 3.61 Å apart. Those two atoms are 4.01 Å apart. Its largest moments, in μB, are 0.94 on O, -0.93 on O, 0.50 on O and 0.49 on O. With opposed moments it may be a broken-symmetry stand-in, in which case the true spin state and the gaps to other spins may differ."}}, {"method": "HSE06", "charge": -1, "stable_for_fermi_levels_eV": [1.18, 2.1], "net_spin_μB": 2, "structure": "One Ga lies between the sites, with 6 O at 1.97 to 2.00 Å. One In lies on a 6-fold site of Ga, with 6 O at 2.08 to 2.23 Å. A 4-fold site of Ga is empty, 1.86 Å from the Ga and 3.15 Å from the In. A 4-fold site of Ga is empty, 1.75 Å from the Ga and 5.27 Å from the In. The two empty sites are 3.61 Å apart. Those two atoms are 4.00 Å apart. Its largest moments, in μB, are 0.93 on O and 0.93 on O.", "energy_eV": {"HSE06": 1977.003}, "of_which_Kumagai_Oba_correction_eV": 0.259, "nearest_atoms": ["Ga 0.98 0.00 0.31", "In -2.86 0.00 -0.83", "O 0.61 1.43 1.61", "O 0.61 -1.44 1.61", "O 1.30 -1.43 -1.03", "O 1.30 1.43 -1.03", "O -0.31 0.01 -3.25", "O 2.18 -0.01 3.78", "O -0.98 0.00 0.13", "O 2.97 0.00 0.47", "O -2.59 -1.68 -2.02", "O -2.60 1.68 -2.03", "O -4.96 0.00 -1.15", "O -3.15 1.62 0.66", "O -3.15 -1.62 0.67"], "next_state_found": {"method": "HSE06", "higher_by_eV": {"HSE06": 0.21}, "net_spin_μB": 2, "structure": "One Ga lies between the sites, with 6 O at 1.96 to 2.03 Å. One In lies on a 6-fold site of Ga, with 6 O at 2.06 to 2.22 Å. A 4-fold site of Ga is empty, 1.79 Å from the Ga and 3.25 Å from the In. A 4-fold site of Ga is empty, 1.82 Å from the Ga and 6.56 Å from the In. The two empty sites are 3.61 Å apart. Those two atoms are 4.83 Å apart. Its largest moments, in μB, are 0.93 on O and 0.93 on O."}}, {"method": "HSE06", "charge": -2, "stable_for_fermi_levels_eV": [2.1, 2.29], "net_spin_μB": 1, "structure": "One Ga lies between the sites, with 6 O at 1.87 to 2.19 Å. One Ga lies between the sites, with 6 O at 1.93 to 2.05 Å. One In lies on a 6-fold site of Ga, with 6 O at 2.07 to 2.23 Å. A 4-fold site of Ga is empty, 2.03 Å from the Ga, 1.93 Å from the Ga and 3.13 Å from the In. A 4-fold site of Ga is empty, 1.59 Å from the Ga, 4.56 Å from the Ga and 6.54 Å from the In. A 4-fold site of Ga is empty, 4.68 Å from the Ga, 1.68 Å from the Ga and 5.26 Å from the In. Its largest moments, in μB, are 0.93 on O.", "energy_eV": {"HSE06": 1979.107}, "of_which_Kumagai_Oba_correction_eV": 0.789, "nearest_atoms": ["Ga 0.95 0.01 -1.69", "Ga 0.19 -0.01 1.44", "In -3.65 0.01 0.23", "O 0.50 -1.37 -0.04", "O 0.51 1.37 -0.04", "O 2.66 0.00 -0.92", "O -0.19 1.45 2.64", "O -0.18 -1.48 2.64", "O 1.13 -1.49 -2.88", "O 1.13 1.50 -2.88", "O -0.91 0.01 -2.17", "O 2.16 0.00 1.61", "O 1.36 -0.03 4.83", "O -1.76 -0.01 1.19", "O 3.65 0.00 -4.07", "O -3.39 -1.67 -0.96", "O -3.40 1.68 -0.96", "O -5.76 0.00 -0.09", "O -3.94 -1.62 1.72", "O -3.95 1.62 1.73"], "next_state_found": {"method": "HSE06", "higher_by_eV": {"HSE06": 0.03}, "net_spin_μB": 1, "structure": "One Ga lies between the sites, with 6 O at 1.96 to 2.01 Å. One In lies on a 6-fold site of Ga, with 6 O at 2.07 to 2.25 Å. A 4-fold site of Ga is empty, 1.86 Å from the Ga and 3.10 Å from the In. A 4-fold site of Ga is empty, 1.75 Å from the Ga and 5.26 Å from the In. The two empty sites are 3.61 Å apart. Those two atoms are 3.97 Å apart. Its largest moments, in μB, are 0.92 on O."}}, {"method": "HSE06", "charge": -3, "stable_for_fermi_levels_eV": [2.29, 4.18], "net_spin_μB": 0, "structure": "One Ga lies between the sites, with 6 O at 1.87 to 2.19 Å. One Ga lies between the sites, with 6 O at 1.91 to 2.08 Å. One In lies on a 6-fold site of Ga, with 6 O at 2.07 to 2.23 Å. A 4-fold site of Ga is empty, 2.03 Å from the Ga, 1.95 Å from the Ga and 3.13 Å from the In. A 4-fold site of Ga is empty, 1.60 Å from the Ga, 4.58 Å from the Ga and 6.53 Å from the In. A 4-fold site of Ga is empty, 4.67 Å from the Ga, 1.66 Å from the Ga and 5.27 Å from the In.", "energy_eV": {"HSE06": 1981.399}, "of_which_Kumagai_Oba_correction_eV": 1.444, "nearest_atoms": ["Ga 0.95 0.01 -1.68", "Ga 0.20 -0.01 1.46", "In -3.64 0.00 0.22", "O 0.51 -1.37 -0.04", "O 0.51 1.37 -0.05", "O 2.66 0.00 -0.92", "O -0.20 1.48 2.60", "O 1.13 -1.48 -2.87", "O -0.20 -1.51 2.60", "O 1.13 1.51 -2.88", "O -0.91 0.01 -2.18", "O 2.16 0.00 1.61", "O 1.40 -0.03 4.84", "O -1.77 -0.01 1.18", "O 3.65 0.00 -4.08", "O -3.40 -1.68 -0.97", "O -3.41 1.69 -0.97", "O -5.75 0.00 -0.09", "O -3.94 -1.62 1.71", "O -3.95 1.62 1.73"], "next_state_found": {"method": "HSE06", "higher_by_eV": {"HSE06": 0.22}, "net_spin_μB": 0, "structure": "One In lies between the sites, with 6 O at 2.09 to 2.14 Å. A 4-fold site of Ga is empty, 1.81 Å from the In. A 4-fold site of Ga is empty, 1.81 Å from the In. The two empty sites are 3.62 Å apart."}}], "search": {"charges_tried": [-5, -4, -3, -2, -1, 0, 1, 2], "r2SCAN_relaxations_in_the_small_cell": 634, "r2SCAN_relaxations_in_the_main_cell": 56, "HSE06_relaxations": 54}, "host_crystal": {"lattice": "relaxed in r²SCAN", "primitive_cell_Å": ["0.0000 3.0389 0.0000", "-1.3883 0.0000 5.6397", "6.1273 -1.5195 0.0024"], "atoms_Å": ["Ga 0.7000 0.0000 1.6630", "Ga 4.0390 1.5195 3.9792", "Ga 3.9246 0.0000 1.0480", "Ga 0.8144 1.5195 4.5941", "O 1.1667 0.0000 3.4363", "O 3.5723 1.5195 2.2059", "O 2.0360 0.0000 0.3591", "O 2.7030 1.5195 5.2830", "O 5.0319 0.0000 4.2674", "O -0.2929 1.5195 1.3748"], "static_permittivity_in_r2SCAN_xx_yy_zz": [10.2, 10.4, 12.2], "supercells": {"small": {"atoms": 80, "nearest_image_Å": 9.5}, "main": {"atoms": 170, "nearest_image_Å": 12.6, "matrix": [[-2, -2, -1], [-4, 1, 0], [1, -1, -2]], "k_point": [0.23, -0.188, -0.083]}, "large": {"atoms": 340, "nearest_image_Å": 16.3}}}, "notes_on_the_results": {"notes_with_values_in_HSE06_unless_they_name_another_method": ["In_Ga–v_Ga(+1) is metastable: in r²SCAN the same atoms are 0.55 eV lower as another defect, which isn't counted and wasn't itself searched. There: One O lies 0.88 Å from a 4-fold site of Ga, with 2 O at 1.43 to 1.48 Å. One In lies on a 6-fold site of Ga, with 6 O at 2.06 to 2.26 Å. A 3-fold site of O is empty, 1.87 Å from the O and 4.38 Å from the In. Those two atoms are 3.92 Å apart.", "In_Ga–v_Ga(+1) has another spin within 0.1 eV, so its spin is undecided.", "In_Ga–v_Ga(0) has another spin within 0.1 eV, so its spin is undecided.", "In_Ga–v_Ga(-3) fits a point charge poorly, so its correction may be off by 0.2 eV, by a rough estimate.", "In r²SCAN, at some Fermi levels, the atoms of In_Ga–v_Ga are lower as another defect of charge +2, which isn't counted. There: One O lies 0.53 Å from a 4-fold site of Ga, with 2 O at 1.32 to 1.41 Å. One In lies on a 6-fold site of Ga, with 5 O at 2.05 to 2.15 Å. A 3-fold site of O is empty, 1.93 Å from the O and 1.95 Å from the In. Those two atoms are 3.22 Å apart. Of the host's other atoms, these have drawn together: Ga–O from 3.29 to 2.15 Å. Its largest moments, in μB, are 0.38 on O, 0.31 on O, 0.12 on O and 0.11 on O.", "In_Ga–v_Ga(+1) has a state in which atoms of the host have joined or left their sites to take the further holes, which isn't counted. It would lie under the less positive charges for a Fermi level below 1.29 eV. The state that is given lies 0.64 eV above it.", "In_Ga–v_Ga(+2) has a state in which atoms of the host have joined or left their sites to take the further holes, which isn't counted. It would lie under the less positive charges for a Fermi level below 1.31 eV.", "v_Ga(+2) is metastable: in r²SCAN the same atoms are 1.02 eV lower as another defect, which isn't counted and wasn't itself searched. There: One O lies 0.50 Å from a 4-fold site of Ga, with 2 O at 1.31 to 1.42 Å. A 3-fold site of O is empty, 1.91 Å from the O. Of the host's other atoms, these have drawn together: Ga–O from 3.29 to 2.23 Å. Its largest moments, in μB, are 0.39 on O, 0.32 on O, 0.11 on O and 0.10 on O.", "v_Ga(+2) has another spin within 0.1 eV, so its spin is undecided.", "v_Ga(+2) has more bonds between the host's anions than at -3, so its further holes may be held by the rearranged host as much as by the defect.", "v_Ga(+1) is metastable: in r²SCAN the same atoms are 0.23 eV lower as another defect, which isn't counted and wasn't itself searched. There: One O lies 0.60 Å from a 4-fold site of Ga, with 1 O at 1.26 Å. A 3-fold site of O is empty, 1.71 Å from the O. Its largest moments, in μB, are 1.00 on O, 0.52 on O and 0.28 on O.", "v_Ga(+1) has more bonds between the host's anions than at -3, so its further holes may be held by the rearranged host as much as by the defect.", "v_Ga(-2) has more of the host's atoms off their sites than at -3, so its further carriers may be held by the rearranged host as much as by the defect.", "In r²SCAN, at some Fermi levels, the atoms of v_Ga are lower as another defect of charge +2, which isn't counted. There: One O lies 0.50 Å from a 4-fold site of Ga, with 2 O at 1.31 to 1.42 Å. A 3-fold site of O is empty, 1.91 Å from the O. Of the host's other atoms, these have drawn together: Ga–O from 3.29 to 2.23 Å. Its largest moments, in μB, are 0.39 on O, 0.32 on O, 0.11 on O and 0.10 on O.", "v_Ga(+2) has a state in which atoms of the host have joined or left their sites to take the further holes, which isn't counted. It would lie under the less positive charges for a Fermi level below 1.06 eV. The state that is given lies 0.71 eV above it.", "In HSE06 the host traps a hole by itself, 0.24 eV from the band's edge, so a further one that a defect holds no more than 0.05 eV deeper isn't counted."]}, "run_times": ["search of many r²SCAN relaxations, four at a time, in the small cell, 12 runs (79 to 80 atoms): 779 to 3,541 s each on 16 vCPUs (AMD EPYC).", "r²SCAN relaxation, in the main cell, 57 runs: 52 to 517 s each on 8 vCPUs (AMD EPYC, Intel Xeon).", "HSE06 band edges, in the primitive cell (10 atoms): 16 s on 32 vCPUs (AMD EPYC).", "r²SCAN band edges, in the primitive cell, 2 runs (10 atoms): 4 to 44 s each on 32 vCPUs (AMD EPYC).", "HSE06 relaxation, in the main cell, 55 runs: 7 to 25 s each on one H100.", "r²SCAN relaxation, in the large cell: 58 s on 32 vCPUs (AMD EPYC).", "r²SCAN relaxation, in the large cell, 5 runs: 6 to 13 s each on one H100.", "PBE0 relaxation, in the main cell, 7 runs: 6 to 13 s each on one H100.", "PBE0 band edges, in the primitive cell (10 atoms): 13 s on 32 vCPUs (AMD EPYC)."]}